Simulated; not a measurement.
{"formula": "TbAg2In", "space_group": "Fm-3m", "property": "orbital make-up of the electronic states", "method": {"name": "r²SCAN, with Löwdin's projections of the states", "program": "our DFT code", "known_error": "In our tests on 61 crystals, our DFT code and VASP agreed within 0.05 eV on a centre and 1 point on a share nine times in ten, but another choice of orbitals often changes a share by 10 to 60% of itself, and typically moves a centre by 0.1 eV, or by 0.3 for an early metal's d and 0.7 for a metal's p."}, "notes": ["Our DFT code projects the states on free atoms' orbitals, made orthogonal by Löwdin's method, and our own script averages over energy, so counts and shares are approximate.", "A shell's centre is the mean energy of the middle 80% of its filled states, over all its element's atoms, and its marks are the means around their 10% and 90% points. Its count includes its share of the bonds, so a formally empty shell has one too.", "Energies are from the Fermi level, and states are counted down to −12 eV, or −17 for Tb 5d, In 5s and In 5p. A shell may have gaps between its marks, so its centre is a mean and needn't be a level. Weight in a distant band can pull a mark far out, and the centre too.", "Densities of states are of both spins, and are converged to about 5%, except beside narrow peaks and in dips. Those at the Fermi level are averaged over about 0.1 eV, so beside a steep edge they take in its tail.", "The rest of the states lies in shells that aren't named, such as most elements' outer s, or in no orbital, as between the atoms. Most metals' empty p shells aren't projected on, so their neighbours' counts and shares take in part of that weight.", "The d shell of Tb is wide enough to take in part of the neighbours' states, so its weight in the filled states and at the Fermi level can be too high.", "These states are calculated without spin–orbit coupling, which would split In 5p.", "The remaining notes are on the crystal's structure and ground state.", "Tb is calculated as trivalent, with its 4f electrons held in the core, so their moment and levels are left out. Its PAW file is pslibrary's, regenerated with an added f projector that was set by agreement with VASP."], "values": {"filled_shells": {"Tb 5d": {"electrons_per_atom": 2.4, "centre_eV": -2.33, "lower_mark_eV": -6.1, "upper_mark_eV": -0.3}, "Ag 4d": {"electrons_per_atom": 9.7, "centre_eV": -5.2, "lower_mark_eV": -5.7, "upper_mark_eV": -4.5}, "In 5s": {"electrons_per_atom": 1.2, "centre_eV": -5.96, "lower_mark_eV": -7.6, "upper_mark_eV": -2.2}, "In 5p": {"electrons_per_atom": 2.7, "centre_eV": -2.41, "lower_mark_eV": -5.6, "upper_mark_eV": -0.5}}, "states_at_the_fermi_level_per_eV_per_atom": 0.33, "mean_states_per_eV_per_atom_in_ranges_from_the_fermi_level": {"−1.5 to 0 eV": 0.47, "−0.3 to 0 eV": 0.37, "0 to 0.3 eV": 0.27, "0 to 1.5 eV": 0.27}, "shares_at_the_fermi_level_percent": {"Tb 5d": 54, "In 5p": 25, "Ag 4d": 7, "In 5s": 1, "the rest": 12}, "states_at_the_fermi_level_per_eV_per_atom_of_its_element": {"Tb 5d": 0.71, "Ag 4d": 0.045, "In 5s": 0.018, "In 5p": 0.33}}, "structure": {"cell": {"a": 6.951}, "sites": [["Tb", "4a", 0, 0, 0], ["Ag", "8c", 0.25, 0.25, 0.25], ["In", "4b", 0.5, 0.5, 0.5]], "relaxed_in": "r²SCAN", "starting_structure": "a measured one from the Crystallography Open Database"}, "ground_state": {"method": "r²SCAN", "program": "our DFT code", "energy_above_hull_meV_per_atom": 0, "magnetic_order_without_4f_moments": "none"}, "notes_on_the_results": {"notes": ["Within 1.5 eV of the Fermi level the density of states, per eV and atom and averaged over about 0.1 eV, is highest (0.61) at −0.50 eV. It stays above half of that from −2.93 to +0.08 eV, which reaches beyond those 1.5 eV. Within 1.5 eV of the Fermi level it is lowest (0.20) at +0.60 eV."]}, "run_times": {"this_property": ["Our DFT code, r²SCAN single point with density of states (4 atoms, 9×9×9 k-mesh, 16×16×16 k-mesh for the density of states): 10 s on 4 vCPUs (AMD EPYC)."]}}